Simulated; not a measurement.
{"formula": "Sr2Ag7In", "space_group": "P-4m2", "property": "plasma frequency and Fermi velocity", "method": {"name": "r²SCAN", "program": "The DFT code and BoltzTraP2 26.3.1", "known_error": "In our tests on 28 metals, its plasma frequencies missed the measured ones by 13% in the median and were mostly too high, most of all in the magnets Fe and FeSn, at 1.7 and 2.6 times the measured."}, "notes": ["BoltzTraP2 interpolated the bands from 576 irreducible k-points. The sums over the Fermi surface are at 300 K, without spin–orbit coupling. The plasma frequency is Drude's, unscreened. All electrons are taken to have one mean free path λ, which isn't calculated. Correlations that make electrons heavier are left out."], "values": {"plasma_frequency_eV": 4.67, "rms_fermi_velocity_1e5_m_per_s": 7.41, "resistivity_times_mean_free_path_1e-16_ohm_m2": 17.6, "lowest_plasma_frequency_eV": 4.61, "highest_plasma_frequency_eV": 4.79, "resistivity_times_mean_free_path_along_best_axis_1e-16_ohm_m2": 17.0, "resistivity_times_mean_free_path_along_worst_axis_1e-16_ohm_m2": 17.9}, "structure": {"cell": {"a": 4.365, "c": 12.431}, "sites": [["Sr", "2g", 0, 0.5, 0.2434], ["Ag", "1a", 0, 0, 0], ["Ag", "1b", 0.5, 0.5, 0], ["Ag", "1c", 0.5, 0.5, 0.5], ["Ag", "2g", 0, 0.5, 0.6442], ["Ag", "2g", 0, 0.5, 0.862], ["In", "1d", 0, 0, 0.5]], "relaxed_in": "r²SCAN", "starting_structure": "a calculated one from the Alexandria database"}, "ground_state": {"method": "r²SCAN", "program": "dft", "energy_above_hull_meV_per_atom": 66, "magnetic_order": "none"}, "notes_on_the_results": {"notes": ["The plasma frequency is 4.61 eV in the ab plane and 4.79 along c, with a root mean square of 4.67. On their own k-mesh, these sums have 0.36 states per eV and atom at the Fermi level.", "The resistivity times λ is 17.9 × 10⁻¹⁶ Ω m² in the ab plane and 17.0 along c, with a harmonic mean of 17.6."]}, "run_times": {"this_property": ["r²SCAN single point with band energies (10 atoms, 196 k-points, bands at 45 k-points): 44 s on 4 vCPUs (Intel Xeon).", "r²SCAN single point with band energies, 6 runs (10 atoms, 196 k-points): from 31 s (bands at 98 k-points) to 71 s (bands at 320 k-points) on 16 vCPUs (Intel Xeon), summing to 5.1 min.", "BoltzTraP2, band interpolation and Boltzmann transport, 4 runs (10 atoms, 8 bands): from 8 s (98 irreducible k-points) to 12 s (45 irreducible k-points) on 4 vCPUs (AMD EPYC), summing to 39 s.", "Together these used 87 vCPU-minutes."]}}